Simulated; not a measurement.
{"formula": "Ca3B2N4", "space_group": "Pnnm", "property": "point defect", "of": {"defect": "N vacancy", "site": ["N", "8h", 0.2337, 0.4082, 0.1602]}, "method": {"name": "HSE06 supercell at one k-point, with the atoms held where r²SCAN left them after a search in PBEsol, and corrected for its size", "program": "VASP 6.6.1, with our DFT code for the band gap and the permittivities, and pydefect 0.10.1 for the correction", "known_error": "Seven anion vacancies' levels were 0.5 eV from measured ones on average."}, "notes": ["Charges from +3 to +1 were calculated, in a supercell of 108 atoms whose images lie 12.6 Å apart. There, at one mean-value k-point, away from Γ, VASP relaxed six defect structures with PBEsol, and then, with r²SCAN, the best at each charge that the defect held. A relaxation stops, often at its first step in the second functional, once it is predicted to gain under 4 meV more in the first or 8 meV in the second, and that gain is counted. One that runs out of steps may have up to 50 meV left. The size correction (after Kumagai and Oba) uses a static permittivity of 13.5 to 14.4 by axis. Of three sites it is on the one that is lowest at a charge of +3, by 0.09 and 0.12 eV in PBEsol. Its other charges were started only there, and on another site its levels may differ. Of the four sites that N has, only three were calculated.", "The remaining notes are on the crystal's structure and ground state.", "The gap in r²SCAN is typically 20 to 30% too narrow, by our tests."], "caution": "Some of these results are doubtful; see the notes after them.", "values": {"host_band_gap_eV": 3.57, "stable_charges": [1, 0], "further_charges_may_be_stable": true, "transition_levels": [{"charges": "+1/0", "above_valence_band_eV": null, "below_conduction_band_eV": null}]}, "structure": {"cell": {"a": 7.354, "b": 10.429, "c": 10.191}, "sites": [["Ca", "2a", 0, 0, 0], ["Ca", "2b", 0, 0, 0.5], ["Ca", "2c", 0, 0.5, 0], ["Ca", "4g", 0.2471, 0.2416, 0], ["Ca", "8h", 0.0096, 0.7394, 0.2536], ["B", "4g", 0.259, 0.7399, 0], ["B", "8h", 0.238, 0.0043, 0.2553], ["N", "4g", 0.0773, 0.7457, 0], ["N", "4g", 0.4392, 0.728, 0], ["N", "8h", 0.2067, 0.1031, 0.1762], ["N", "8h", 0.2337, 0.4082, 0.1602]], "relaxed_in": "r²SCAN", "starting_structure": "a calculated one from the Alexandria database"}, "ground_state": {"method": "r²SCAN", "program": "our DFT code", "energy_above_hull_meV_per_atom": 0, "magnetic_order": "none"}, "notes_on_the_results": {"notes": ["VASP then ran HSE06 on two of the defect's structures and on the perfect cell, with the atoms held. Those are the states that were stable in r²SCAN or might become so, and the hybrid hasn't tested any other charge. The valence-band top is the perfect cell's highest level, moved by r²SCAN's step from its k-point to the true top, and the gap of 3.6 eV is HSE06's by our DFT code.", "As the Fermi level rises through the gap, the defect's charge goes from +1 to 0. (+1/0) isn't settled: at a charge of 0, the study in r²SCAN, with self-interaction taken out, traps its electron, and the hybrid binds it less than that study does, and by under 0.6 eV if at all, on a structure from that study. It isn't known whether the defect can turn negative.", "Counting from the valence-band top, the study from r²SCAN's energies, in the same gap, has (+1/0) at 2.76 eV. That study's energy at a charge of 0 isn't plain r²SCAN's, whose self-interaction tends to spread a carrier. The trapped electron's energy is taken from its orbital, as calculated in the same structure without that carrier. Not all of that study's levels are settled.", "At a charge of +1, its nearest B (at first 1.34 Å away) moves about 0.25 Å inwards.", "With self-interaction taken out, the study in r²SCAN traps an electron 0.81 eV from the conduction-band bottom, at a charge of 0. Methods can differ by half an eV or more on such a carrier, even on one structure.", "These further numbers aren't settled. A state at a charge of 0 isn't counted, since a carrier is bound less than in r²SCAN with its self-interaction taken out. If it is counted, then by HSE06's own states, at +1 and 0, (+1/0) lies 0.26 eV below the conduction-band bottom.", "No starting structure put a second electron into the first one's distortion, so a state with two may lie lower than any here, which would deepen its level or add one.", "HSE06 often makes so wide a gap too narrow, by a few tenths of an eV or, in the widest, by over 2 eV, so levels may lie further from one edge or both than is given, and one just inside the true gap may be missed.", "Another form of this crystal is 3 meV per atom lower, so this one may be unstable to a distortion that this supercell can't hold."]}, "run_times": {"this_property": ["Our DFT code, r²SCAN single point (54 atoms, 3×3×3 k-mesh): 15 s on 16 vCPUs (AMD EPYC).", "Our DFT code, HSE06 single point (54 atoms, 3×3×3 k-mesh): 4.8 min on 32 vCPUs (AMD EPYC).", "Our DFT code, r²SCAN single point with band energies (54 atoms, 36 k-points, bands at 4 k-points): 28 s on 16 vCPUs (AMD EPYC).", "Our DFT code, r²SCAN DFPT Γ-point phonons, permittivity and Born charges with their ground state (54 atoms, 24 k-points, further k-points of its own for the field's response): 4.8 min on 16 vCPUs (AMD EPYC).", "pydefect, finite-size charge corrections, 12 runs: 2 to 5 s each on 4 vCPUs, summing to 33 s.", "Its runs, timed or not, include those on the perfect crystal, and the semilocal search for the defect's structures."]}}